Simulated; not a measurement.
{"formula": "Sc2MgCBi", "space_group": "P4/mmm", "property": "orbital make-up of the electronic states", "method": {"name": "r²SCAN, with Löwdin's projections of the states", "program": "our DFT code", "known_error": "In our tests on 61 crystals, our DFT code and VASP agreed within 0.05 eV on a centre and 1 point on a share nine times in ten, but another choice of orbitals often changes a share by 10 to 60% of itself, and typically moves a centre by 0.1 eV, or by 0.3 for an early metal's d and 0.7 for a metal's p."}, "notes": ["Our DFT code projects the states on free atoms' orbitals, made orthogonal by Löwdin's method, and our own script averages over energy, so counts and shares are approximate.", "A shell's centre is the mean energy of the middle 80% of its filled states, over all its element's atoms, and its marks are the means around their 10% and 90% points. Its count includes its share of the bonds, so a formally empty shell has one too.", "Energies are from the Fermi level, and states are counted down to −17 eV. A shell may have gaps between its marks, so its centre is a mean and needn't be a level. Weight in a distant band can pull a mark far out, and the centre too.", "Densities of states are of both spins, and are converged to about 5%, except beside narrow peaks and in dips. Those at the Fermi level are averaged over about 0.1 eV, so beside a steep edge they take in its tail.", "The rest of the states lies in shells that aren't named, such as most elements' outer s, or in no orbital, as between the atoms. Most metals' empty p shells aren't projected on, so their neighbours' counts and shares take in part of that weight.", "The d shell of Sc is wide enough to take in part of the neighbours' states, so its weight in the filled states and at the Fermi level can be too high.", "These states are calculated without spin–orbit coupling, which would split Bi 6p."], "structure": {"cell": {"a": 4.596, "c": 4.402}, "sites": [["Sc", "2e", 0, 0.5, 0.5], ["Mg", "1a", 0, 0, 0], ["C", "1b", 0, 0, 0.5], ["Bi", "1c", 0.5, 0.5, 0]], "relaxed_in": "r²SCAN", "starting_structure": "a calculated one from the Alexandria database"}, "values": {"filled_shells": {"Sc 3d": {"electrons_per_atom": 1.9, "centre_eV": -2.85, "lower_mark_eV": null, "upper_mark_eV": -0.3}, "C 2p": {"electrons_per_atom": 3.8, "centre_eV": -3.12, "lower_mark_eV": -5.1, "upper_mark_eV": -1.9}, "Bi 6s": {"electrons_per_atom": 1.7, "centre_eV": -12.19, "lower_mark_eV": -12.6, "upper_mark_eV": -10.3}, "Bi 6p": {"electrons_per_atom": 4.2, "centre_eV": -3.84, "lower_mark_eV": -5.5, "upper_mark_eV": -2.2}}, "states_at_the_fermi_level_per_eV_per_atom": 0.37, "mean_states_per_eV_per_atom_in_ranges_from_the_fermi_level": {"−1.5 to 0 eV": 0.16, "−0.3 to 0 eV": 0.3, "0 to 0.3 eV": 0.51, "0 to 1.5 eV": 0.92}, "shares_at_the_fermi_level_percent": {"Sc 3d": 80, "C 2p": 5, "Bi 6p": 3, "Bi 6s": 1, "the rest": 12}, "states_at_the_fermi_level_per_eV_per_atom_of_its_element": {"Sc 3d": 0.75, "C 2p": 0.093, "Bi 6s": 0.013, "Bi 6p": 0.05}}, "ground_state": {"method": "r²SCAN", "program": "our DFT code", "energy_above_hull_meV_per_atom": 16, "magnetic_order": "none"}, "notes_on_the_results": {"notes": ["Part of Sc 3d lies far down, among the s bands, which pull its lower mark down to −7.6 eV, so that isn't given as a value.", "Within 1.5 eV of the Fermi level the density of states, per eV and atom and averaged over about 0.1 eV, is highest (1.32) at +1.25 eV. Within 1.5 eV of the Fermi level it is lowest (0.070) at −1.15 eV."]}, "run_times": {"this_property": ["Our DFT code, r²SCAN single point with density of states (5 atoms, 8×8×8 k-mesh, 2,940-point k-mesh for the density of states): 23 s on 4 vCPUs (AMD EPYC)."]}}